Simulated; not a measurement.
{"formula": "Zn4P6N12Te", "space_group": "I-43m", "property": "electric field gradients and quadrupole couplings", "method": {"name": "r²SCAN", "program": "dft", "known_error": "In our tests on 74 crystals, 83 quadrupole couplings of various elements lay typically 10% from the measured ones, and within 25% four times in five, though small ones can be far off."}, "notes": ["The gradients are for atoms at rest. Vzz is the tensor's principal value of largest size. A coupling is the size of eQVzz/h, for the isotope's tabulated quadrupole moment Q (Stone, IAEA, INDC(NDS)-0833, 2021).", "Spin–orbit coupling is left out, which can move the gradients at and beside Te. In our tests it moved some heavy elements' by next to nothing, and Bi's in Bi₂Se₃ by over half.", "The remaining notes are on the crystal's structure and ground state.", "The gap in r²SCAN is typically 20 to 30% too narrow, by our tests.", "With spin–orbit coupling a gap in r²SCAN is usually too narrow, so it needn't be nearer the real one than the gap without."], "caution": "Some of these results are doubtful; see the notes after them.", "values": {"sites": {"Zn": {"Vzz_1e21_V_per_m2": -0.47, "asymmetry": 0.0, "isotope": "67Zn", "quadrupole_coupling_size_MHz": 1.39, "highest_NQR_line_MHz": 0.417}, "P": {"Vzz_1e21_V_per_m2": -0.71, "asymmetry": 0.0}, "N": {"Vzz_1e21_V_per_m2": -5.8, "asymmetry": 0.85, "Vzz_axis": "at 90° to its shortest bond (to P)", "isotope": "14N", "quadrupole_coupling_size_MHz": 2.87, "highest_NQR_line_MHz": 2.76}, "Te": {"Vzz_1e21_V_per_m2": 0.0}}}, "structure": {"cell": {"a": 8.3}, "sites": [["Zn", "8c", 0.1804, 0.1804, 0.1804], ["P", "12d", 0.25, 0.5, 0], ["N", "24g", 0.1423, 0.1423, 0.4172], ["Te", "2a", 0, 0, 0]], "relaxed_in": "r²SCAN", "starting_structure": "a guess, made by putting other elements into another crystal's structure, and relaxing or resizing it with learned potentials"}, "ground_state": {"method": "r²SCAN", "program": "dft", "energy_above_hull_meV_per_atom": 0, "magnetic_order": "none"}, "notes_on_the_results": {"notes": ["By Löwdin's projections, N's p orbital along the axis of Vzz holds 1.73 electrons, and the two across it 1.45 each on average. These counts move charge from anions to cations, so they compare only between sites with like neighbours, and to about 0.03 electron. In our tests such counts followed large changes of a gradient, but not always those of about 10%.", "Where the asymmetry is near 1, Vzz's sign and axis say little."]}, "run_times": {"this_property": ["r²SCAN single point with electric field gradients (23 atoms, 6×6×6 k-mesh): 17 s on 4 vCPUs (AMD EPYC).", "r²SCAN single point (23 atoms, 6×6×6 k-mesh): 45 s on 4 vCPUs (AMD EPYC).", "Together these used 4.1 vCPU-minutes."]}}